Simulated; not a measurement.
{"property": "hyperfine couplings of a paramagnetic defect, as ESR and ENDOR would see them", "host": "β-Si₃N₄", "formula": "Si3N4", "defect": "Al on a site of Si next to an interstitial O", "symbol": "Al_Si–O_i", "charge": 1, "spin_S": "1", "method": "Every coupling is calculated by DFT, and not measured, in the plane-wave PAW program VASP 6.6.1 (a patched build), with the tensors as in Szász, Hornos, Marsman and Gali (Phys. Rev. B 88, 075202). Each is under its method's name: the screened hybrid HSE06; DD-PBE0, an unscreened hybrid with a share of 1/ε∞ = 0.248 of exact exchange (with ε∞ from r²SCAN in our DFT code); the meta-GGA r²SCAN; or the GGA PBEsol. With less exact exchange a trapped carrier tends to spread further. The cell has 168 sites, on r²SCAN's lattice from our DFT code, with the Γ point alone, a cutoff of 400 eV and the PAW files Al_GW, N, O and Si_GW. The starting structure and the spin came from an earlier search over sites, shapes and spins, in r²SCAN and HSE06 in our DFT code. HSE06 relaxed it at that spin, aiming at forces under 0.05 eV/Å. Each method was then made self-consistent at that one structure and spin, from HSE06's orbitals. The contact term includes VASP's perturbative term for the core's polarisation at N and O, which VASP finds with a GGA's potential in every method. It leaves out the frozen core's polarisation at Al and Si. No zero-field splitting is given, since this method can't give one for spins on heavier atoms or on separate anions. The calculation is scalar-relativistic, with no spin–orbit coupling, and so has no g shift and no orbital term. It has no vibrations either. Nuclear spins, moments and abundances are from EasySpin's table, after Stone (IAEA INDC(NDS)-0658 and 0650).", "lab_check": "For nuclei other than transition-metal guests' own, the method passed its check against 73 measured couplings of 45 centres: HSE06's median error in a coupling's size was 7%, with 65 within 30%. DD-PBE0's was 7%, r²SCAN's 10% and PBEsol's 19%. HSE06's median error in 16 measured quadrupole couplings' sizes was 8%, and 58 of 71 centres had the point group of their source's model. Signs weren't checked, and many of the measured values were read from abstracts or from others' tables. Another 8 measured centres have no finished calculation.", "known_error": "In tests in HSE06 on a few centres, the largest coupling of the atom with the most spin changed by up to 7% in a cell twice as large (5 centres, in SiC, AlN, Si₃N₄ and HfO₂), by up to 3% with a higher cutoff and finer grids (9 centres), and by under 1% when relaxed further (10). In the first two of those tests, weaker couplings changed by up to 11% and 6%. All of those were at the Γ point. For five more centres in smaller cells of InGaZnO₄, In₂O₃ and ZnO, three of them at a mean-value point, the higher cutoff and finer grids changed none by over 4%. In narrower gaps the spin reaches further, and the errors are larger: for Se⁺ in Si, in PBEsol, 512 sites on a mesh changed the nearest Si's coupling by about 20%, and a weaker one by over a factor of two. Each PAW file was tested on a few small radicals or free ions, against all-electron X2C in PySCF in the same functional, with the coupling's operator by our own code. Each isotope below has VASP's error in a for the worst test with s-like spin, and for the worst with pure p or d spin, whose a comes from polarisation alone, where there was such a test. Those errors are percentages of the all-electron HSE06 value, and a positive one lies on the side away from zero. With p or d spin, much of r²SCAN's and PBEsol's difference from HSE06 in a is this error in the core's treatment, so b and the atoms' spins compare the functionals more fairly. The field gradients weren't tested in that way. Quadrupole couplings of B, Zn, Ga, Ge and In may be somewhat off. Searching 61 defects again, with three times the random moves, found a lower state at 7 of their 183 stable charges (4%).", "definitions": "Couplings are for H = S·A·I, with the state's whole spin S, and include the sign of the isotope's magnetic moment. The isotropic part a is the contact term. The axial part b is half of the dipolar principal value of largest size, so an axial tensor has a + 2b along its axis and a − b across it. At g = 2, 28.0 MHz splits a line by 1 mT. Vzz is the electric field gradient's principal value of largest size, and η is |Vxx − Vyy|/|Vzz|. In the methods other than HSE06, b and Vzz are from the principal values whose axes lie nearest to HSE06's. An atom's spin is the net spin, in electrons, of all the space that is nearer to it than to any other atom, so a vacancy's is shared among its neighbours. The parts by angular momentum are those within its PAW sphere, which misses much of a diffuse orbital and can take in some of a neighbour's. Places are in Å from the defect's middle. They and the axes are in the Cartesian frame of the primitive cell below. A small v is a vacancy.", "notes": ["The quadrupole coupling of Al may be somewhat too small, through its PAW file."], "structure_in_HSE06": {"in_words": "One O lies between the sites, with 1 N at 1.45 Å and 1 Al at 1.92 Å. One Al lies on a 4-fold site of Si, with 4 N at 1.79 to 1.95 Å and 1 O at 1.92 Å. Those two atoms are 1.92 Å apart.", "atoms_as_element_x_y_z_spin": ["O -0.59 -0.74 0.14 0.41", "Al 0.59 0.74 -0.14 -0.01", "N 0.77 -1.20 -0.05 0.03", "N -0.17 1.22 -1.68 0.01", "N -0.18 1.16 1.47 0.45", "N 2.37 1.34 -0.11 0.66"]}, "spin_on_all_atoms_by_element": {"HSE06": {"Al": -0.01, "N": 1.59, "O": 0.41, "Si": 0.01}, "DD-PBE0": {"Al": -0.01, "N": 1.58, "O": 0.41, "Si": 0.01}, "r²SCAN": {"Al": -0.01, "N": 1.65, "O": 0.37, "Si": -0.01}, "PBEsol": {"Al": 0.0, "N": 1.65, "O": 0.33, "Si": 0.02}}, "isotopes": {"¹⁷O": {"I": "5/2", "γ/2π_MHz/T": -5.774, "Q_barn": -0.0256, "natural_abundance_percent": 0.038, "tests_on_radicals": {"with s-like spin": {"all_electron_a_in_HSE06_MHz": -275, "VASP's_error_percent": {"HSE06": 3, "r²SCAN": 15, "PBEsol": 6}}, "with pure p spin": {"all_electron_a_in_HSE06_MHz": -58.8, "VASP's_error_percent": {"HSE06": 5, "r²SCAN": 69, "PBEsol": 19}}, "VASP's_error_in_b_in_HSE06_percent": 2}}, "²⁷Al": {"I": "5/2", "γ/2π_MHz/T": 11.103, "Q_barn": 0.1466, "natural_abundance_percent": 100.0, "tests_on_radicals": {"with s-like spin": {"all_electron_a_in_HSE06_MHz": 640, "VASP's_error_percent": {"HSE06": -1, "r²SCAN": -5, "PBEsol": 0}}, "with pure p spin": {"all_electron_a_in_HSE06_MHz": -118, "VASP's_error_percent": {"HSE06": 4, "r²SCAN": 11, "PBEsol": -4}}, "VASP's_error_in_b_in_HSE06_percent": 0}}, "¹⁴N": {"I": "1", "γ/2π_MHz/T": 3.078, "Q_barn": 0.02044, "natural_abundance_percent": 99.632, "tests_on_radicals": {"with s-like spin": {"all_electron_a_in_HSE06_MHz": 127, "VASP's_error_percent": {"HSE06": 2, "r²SCAN": 13, "PBEsol": 5}}, "with pure p spin": {"all_electron_a_in_HSE06_MHz": 26.2, "VASP's_error_percent": {"HSE06": 6, "r²SCAN": 67, "PBEsol": 22}}, "VASP's_error_in_b_in_HSE06_percent": 3}}, "²⁹Si": {"I": "1/2", "γ/2π_MHz/T": -8.465, "natural_abundance_percent": 4.6832, "tests_on_radicals": {"with s-like spin": {"all_electron_a_in_HSE06_MHz": -416, "VASP's_error_percent": {"HSE06": 1, "r²SCAN": -5, "PBEsol": 2}}, "with pure p spin": {"all_electron_a_in_HSE06_MHz": -145, "VASP's_error_percent": {"HSE06": 3, "r²SCAN": -15, "PBEsol": 8}}, "VASP's_error_in_b_in_HSE06_percent": -1}}}, "about_the_shells": "No symmetry was imposed on the runs. The approximate point group has those of the crystal's operations that keep the nearby atoms within 0.07 Å (0.2 Å in a flexible network, if its bonds match), and the main spins and their couplings within 15%, in HSE06 or on a mesh if one was run. Spins and tensors are averaged over it, since the supercell and its k-point often have less symmetry than the defect. Where they split like nuclei by more than that, the group found is too low. A shell is the nuclei of one element that lie about as far from the defect's middle and whose principal values match within about 5% of the largest, by symmetry or by chance. Its values are their mean, and its place, neighbours and axis are those of one of them. Only the defect's own atoms, those with the most spin and the most strongly coupled are given, and none that lies nearly as close to the defect's image in the next cell. The values are for one frozen structure, whose spin can be gathered on fewer atoms than ESR finds. A real centre that hops or tunnels between like distortions shows their average, and one on another of the host's sites may differ.", "approximate_point_group": "C1", "shells": [{"nucleus": "¹⁷O", "count": 1, "role": "the defect's own", "place_Å": "-0.59 -0.74 0.14", "from_the_nearest_atom_with_the_most_spin_Å": 3.63, "neighbours": "1 N at 1.45 Å and 1 Al at 1.92 Å", "spin_on_each_atom": {"HSE06": 0.413, "DD-PBE0": 0.413, "r²SCAN": 0.367, "PBEsol": 0.328}, "spin_in_its_sphere_in_HSE06": {"s": 0.007, "p": 0.368}, "isotropic_a_MHz": {"HSE06": -18.0, "DD-PBE0": -17.7, "r²SCAN": -23.4, "PBEsol": -8.05}, "core's_part_of_a_in_HSE06_MHz": 31.3, "axial_b_MHz": {"HSE06": -36.2, "DD-PBE0": -36.2, "r²SCAN": -32.0, "PBEsol": -27.4}, "principal_values_in_HSE06_MHz": [-90.4, 18.8, 17.4], "axis_of_b_in_HSE06": "0.31 0.60 0.74", "quadrupole_coupling_eQVzz/h_MHz": {"HSE06": -14.3, "DD-PBE0": -14.3, "r²SCAN": -14.8, "PBEsol": -14.5}, "η_in_HSE06": 0.91}, {"nucleus": "²⁷Al", "count": 1, "role": "the defect's own", "place_Å": "0.59 0.74 -0.14", "from_the_nearest_atom_with_the_most_spin_Å": 1.88, "neighbours": "4 N at 1.79 to 1.95 Å and 1 O at 1.92 Å", "spin_on_each_atom": {"HSE06": -0.008, "DD-PBE0": -0.007, "r²SCAN": -0.007, "PBEsol": -0.002}, "spin_in_its_sphere_in_HSE06": {"s": -0.005, "p": -0.009, "d": 0.002}, "isotropic_a_MHz": {"HSE06": -23.6, "DD-PBE0": -23.7, "r²SCAN": -20.3, "PBEsol": -14.8}, "axial_b_MHz": {"HSE06": -0.18, "DD-PBE0": -0.18, "r²SCAN": -0.15, "PBEsol": -0.19}, "principal_values_in_HSE06_MHz": [-23.9, -23.6, -23.2], "quadrupole_coupling_eQVzz/h_MHz": {"HSE06": 13.1, "DD-PBE0": 13.2, "r²SCAN": 13.0, "PBEsol": 13.4}, "η_in_HSE06": 0.61}, {"nucleus": "¹⁴N", "count": 1, "role": "the one with the most spin in HSE06", "place_Å": "2.37 1.34 -0.11", "neighbours": "2 Si at 1.77 to 1.78 Å and 1 Al at 1.88 Å", "spin_on_each_atom": {"HSE06": 0.658, "DD-PBE0": 0.663, "r²SCAN": 0.556, "PBEsol": 0.411}, "spin_in_its_sphere_in_HSE06": {"s": 0.017, "p": 0.445}, "isotropic_a_MHz": {"HSE06": 11.9, "DD-PBE0": 11.6, "r²SCAN": 17.9, "PBEsol": 5.47}, "core's_part_of_a_in_HSE06_MHz": -16.4, "axial_b_MHz": {"HSE06": 16.4, "DD-PBE0": 16.5, "r²SCAN": 14.1, "PBEsol": 10.0}, "principal_values_in_HSE06_MHz": [44.7, -4.6, -4.37], "axis_of_b_in_HSE06": "-0.01 -0.01 1.00", "quadrupole_coupling_eQVzz/h_MHz": {"HSE06": 3.66, "DD-PBE0": 3.71, "r²SCAN": 2.74, "PBEsol": 1.47}, "η_in_HSE06": 0.47}, {"nucleus": "¹⁴N", "count": 1, "place_Å": "-0.18 1.16 1.47", "from_the_nearest_atom_with_the_most_spin_Å": 3.0, "neighbours": "2 Si at 1.73 to 1.75 Å and 1 Al at 1.83 Å", "spin_on_each_atom": {"HSE06": 0.447, "DD-PBE0": 0.449, "r²SCAN": 0.409, "PBEsol": 0.338}, "spin_in_its_sphere_in_HSE06": {"s": 0.012, "p": 0.31}, "isotropic_a_MHz": {"HSE06": 9.23, "DD-PBE0": 9.09, "r²SCAN": 13.1, "PBEsol": 5.03}, "core's_part_of_a_in_HSE06_MHz": -11.6, "axial_b_MHz": {"HSE06": 11.4, "DD-PBE0": 11.4, "r²SCAN": 10.4, "PBEsol": 8.18}, "principal_values_in_HSE06_MHz": [32.0, -2.53, -1.77], "axis_of_b_in_HSE06": "0.37 0.89 0.26", "quadrupole_coupling_eQVzz/h_MHz": {"HSE06": 1.87, "DD-PBE0": 1.88, "r²SCAN": 1.47, "PBEsol": 0.91}, "η_in_HSE06": 0.9}, {"nucleus": "¹⁴N", "count": 1, "place_Å": "2.29 1.31 -2.91", "from_the_nearest_atom_with_the_most_spin_Å": 2.8, "neighbours": "3 Si at 1.74 to 1.76 Å", "spin_on_each_atom": {"HSE06": 0.142, "DD-PBE0": 0.141, "r²SCAN": 0.14, "PBEsol": 0.116}, "spin_in_its_sphere_in_HSE06": {"s": 0.005, "p": 0.104}, "isotropic_a_MHz": {"HSE06": 4.56, "DD-PBE0": 4.5, "r²SCAN": 5.45, "PBEsol": 2.48}, "core's_part_of_a_in_HSE06_MHz": -3.92, "axial_b_MHz": {"HSE06": 3.99, "DD-PBE0": 3.96, "r²SCAN": 3.87, "PBEsol": 3.0}, "principal_values_in_HSE06_MHz": [12.5, 0.59, 0.56], "axis_of_b_in_HSE06": "-0.02 -0.01 1.00", "quadrupole_coupling_eQVzz/h_MHz": {"HSE06": -0.98, "DD-PBE0": -1.0, "r²SCAN": -1.05, "PBEsol": -1.22}, "η_in_HSE06": 0.1}, {"nucleus": "²⁹Si", "count": 1, "place_Å": "2.52 3.12 -0.09", "from_the_nearest_atom_with_the_most_spin_Å": 1.78, "neighbours": "4 N at 1.71 to 1.78 Å", "spin_on_each_atom": {"HSE06": -0.001, "DD-PBE0": -0.001, "r²SCAN": -0.003, "PBEsol": 0.001}, "spin_in_its_sphere_in_HSE06": {"s": -0.003, "p": -0.006, "d": 0.004}, "isotropic_a_MHz": {"HSE06": 11.8, "DD-PBE0": 11.8, "r²SCAN": 10.8, "PBEsol": 7.5}, "axial_b_MHz": {"HSE06": -0.19, "DD-PBE0": -0.19, "r²SCAN": -0.17, "PBEsol": -0.14}, "principal_values_in_HSE06_MHz": [12.1, 11.9, 11.4], "axis_of_b_in_HSE06": "0.66 0.75 -0.10"}, {"nucleus": "²⁹Si", "count": 1, "place_Å": "3.77 0.25 -0.09", "from_the_nearest_atom_with_the_most_spin_Å": 1.77, "neighbours": "4 N at 1.71 to 1.77 Å", "spin_on_each_atom": {"HSE06": 0.001, "DD-PBE0": 0.001, "r²SCAN": -0.002, "PBEsol": 0.002}, "spin_in_its_sphere_in_HSE06": {"s": -0.003, "p": -0.006, "d": 0.005}, "isotropic_a_MHz": {"HSE06": 11.5, "DD-PBE0": 11.5, "r²SCAN": 10.4, "PBEsol": 7.14}, "axial_b_MHz": {"HSE06": -0.04, "DD-PBE0": -0.04, "r²SCAN": -0.02, "PBEsol": -0.02}, "principal_values_in_HSE06_MHz": [11.6, 11.5, 11.5]}, {"nucleus": "²⁹Si", "count": 1, "place_Å": "0.68 0.62 2.86", "from_the_nearest_atom_with_the_most_spin_Å": 3.49, "neighbours": "4 N at 1.72 to 1.74 Å", "spin_on_each_atom": {"HSE06": 0.005, "DD-PBE0": 0.005, "r²SCAN": 0.003, "PBEsol": 0.007}, "spin_in_its_sphere_in_HSE06": {"s": -0.002, "p": -0.004, "d": 0.006}, "isotropic_a_MHz": {"HSE06": 10.7, "DD-PBE0": 10.7, "r²SCAN": 10.7, "PBEsol": 7.57}, "axial_b_MHz": {"HSE06": 0.2, "DD-PBE0": 0.2, "r²SCAN": 0.19, "PBEsol": 0.18}, "principal_values_in_HSE06_MHz": [11.1, 10.7, 10.3]}], "agreement_between_methods": {"about": "Each is against HSE06. The overlap is 1 − Σ|s − s′|/Σ(|s| + |s′|) over all atoms, and is 1 where their spins are the same. The counts and the mean are over the shells above that have a principal value of 5 MHz or more in HSE06, and the mean is of the changes' sizes, in the principal value whose axis lies nearest to that of HSE06's largest. DD-PBE0 has nearly HSE06's share of exact exchange in this host, so their agreement is little test.", "DD-PBE0": {"overlap_of_the_atoms'_spins": 1.0, "shells_with_the_same_sign_of_a": "8 of 8", "same_strongest_shell": true, "mean_change_in_the_largest_principal_value_percent": 0}, "r²SCAN": {"overlap_of_the_atoms'_spins": 0.9, "shells_with_the_same_sign_of_a": "8 of 8", "same_strongest_shell": true, "mean_change_in_the_largest_principal_value_percent": 6}, "PBEsol": {"overlap_of_the_atoms'_spins": 0.77, "shells_with_the_same_sign_of_a": "8 of 8", "same_strongest_shell": true, "mean_change_in_the_largest_principal_value_percent": 35}}, "host_crystal": {"space_group": "P6_3/m", "primitive_cell_Å": ["0.0000 0.0000 -2.9061", "3.8027 -6.5865 0.0000", "-7.6055 0.0000 0.0000"], "supercell_matrix": [[0, 2, 1], [0, 1, -1], [-4, -1, 0]], "nearest_image_Å": 13.2}, "run_times": ["a rough start in PBEsol or PBEsol+U, an HSE06 relaxation, and the couplings in HSE06 and then in the three other methods, in VASP (169 atoms): 6,596 s on 16 vCPUs (AMD EPYC)."]}